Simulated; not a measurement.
{"formula": "PtGe", "space_group": "Pnma", "property": "relaxed structure and ground state", "method": {"name": "SCAN", "program": "VASP 6.6.1", "in_general": "The crystal is relaxed with density functional theory in VASP, a plane-wave PAW code, using SCAN, a meta-GGA functional, with spin. DFT starts from a learned potential's guess (PET-MAD or PET-OMat) where that lies near the starting structure, and from the starting structure too where the guess goes far. A few collinear magnetic orders are tried wherever a moment survives, and the relaxation keeps the starting symmetry unless such an order lowers it. All this is at 0 K, for perfectly ordered crystals, without zero-point energy, spin–orbit coupling, a Hubbard U or long-range dispersion forces. VASP gives the energies, forces and stresses, and our own optimiser moves the atoms and the cell, with the stress corrected for the finite cutoff."}, "structure": {"cell": {"a": 5.719, "b": 3.693, "c": 6.076}, "sites": [["Pt", "4c", 0.0027, 0.25, 0.194], ["Ge", "4c", 0.3125, 0.25, 0.9124]], "relaxed_in": "SCAN", "starting_structure": "a measured one from the Crystallography Open Database", "before_relaxation": {"space_group": "Pnma", "cell": {"a": 5.719, "b": 3.697, "c": 6.084}, "sites": [["Pt", "4c", 0.0005, 0.25, 0.1908], ["Ge", "4c", 0.315, 0.25, 0.91]]}}, "values": {"volume_Å3_per_atom": 16.04, "density_g_per_cm3": 13.86, "formation_energy_eV_per_atom": -0.608, "band_gap_eV": 0.0, "magnetic_order": "none"}, "measured": ["Measured at an unlisted temperature: a = 5.719 Å, b = 3.697 Å and c = 6.084 Å (Graeber et al., Acta Crystallographica B 29, 1991, 1973; COD 2107071). The relaxed volume is 0.2% smaller. In the measured cell, the relaxed fractional coordinates put every atom within 0.03 Å of its measured place."], "notes_on_the_results": {"notes": ["Relaxed PtGe: space group Pnma, 8 atoms in the primitive cell, 16.04 Å³ per atom, 13.86 g/cm³", "Neighbours: Pt has 6 Ge at 2.46 to 2.66 Å and 4 Pt (2 at 2.94 and 2 at 2.99 Å). Ge has 6 Pt at 2.46 to 2.66 Å. The shortest Ge–Ge distance is 3.02 Å.", "Formation energy: −0.608 eV per atom, from fcc Pt (space group Fm-3m, ferromagnetic in SCAN, unlike the real metal) and Ge (space group Fd-3m).", "Magnetism: no moments. No lower state came from starting with parallel spins.", "Band gap (SCAN): none, so it is a metal. Its electrons could fill whole bands, but these overlap the next by at least 1.55 eV. The density of states at the Fermi level, averaged over about 0.1 eV, is 0.23 per eV per atom."]}, "run_times": {"this_calculation": ["VASP, SCAN single point, 3 runs (8 atoms, light settings): from 4.6 min (180 k-points) to 13 min (180 k-points, spin-polarised) on 4 vCPUs (AMD EPYC), summing to 22 min.", "VASP, SCAN single point (8 atoms, 350 k-points): 2.6 min on 16 vCPUs (AMD EPYC).", "The learned potential PET-OMat, finite-difference Hessian to precondition DFT's relaxation, 2 runs (8 atoms): 10 to 12 s each on 4 vCPUs (AMD EPYC).", "VASP, SCAN relaxation, 2 runs (8 atoms): 9.3 min (350 k-points, 4 steps) and 9.5 min (144 k-points, 5 steps) on 16 vCPUs (AMD EPYC).", "VASP, SCAN single point with band energies (8 atoms, 350 k-points, bands at 176 k-points): 7.6 min on 16 vCPUs (Intel Xeon).", "Together these used 9.3 vCPU-hours."]}}